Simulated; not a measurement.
{"material": "amorphous SiO₂/largely crystalline HfO₂ with an oxide layer of La", "family": "dipole layers between amorphous silica and largely crystalline hafnia", "design": {"dopant": "La", "codopant": null, "share": 50}, "added_cations_1e14_per_cm2": {"La": 7.26}, "method": "Learned potentials made this structure. NEP89 quenched the two films, and PET-MAD relaxed them, and then, with every mass set to 25 u, melted the middle of the stack at 5000 K, held it at 3200 K for 4.5 ps, cooled it to 1400 K in 9 ps and then to 100 K, and relaxed it. r²SCAN at 500 eV (PAW, Γ point, dipole correction) then relaxed it for up to 12 steps, towards 0.12 eV/Å. Atoms tagged 0 stayed where the potentials put them, and those tagged 2 moved as one body. The undoped stacks' and crystalline oxides' values were calculated beforehand in the DFT code, with the same PAW files. A threshold shift is the vacuum step of a blank, which is the same stack with a layer of HfO₂, less this stack's.", "check_against_measurements": "This method missed its check: for six elements, differences between mean shifts were 0.32 V off, where 0.25 was allowed and predicting no change gives 0.44. That supports a large change's direction, and not its size. The other quantities are unchecked.", "limits": "There is no silicon channel, gate metal or fixed charge, and the layer was put at the interface by hand. The potentials have no explicit long-range electrostatics. PET-MAD's energies favour large dipoles more than r²SCAN's do, so it probably exaggerates differences between layers. The slab's free faces can set its gap. The melt's height is fixed by an assumed volume for each oxide, which the added thickness mostly repeats.", "note": "This is one small glass. Its step scatters from glass to glass by 0.6 to 1.2 V, depending on the layer, so only the mean of many is a prediction. A state's shares are as the DFT code divides it among the atoms, and another division would give other shares.", "zero_of_the_shifts": "The blank only adds HfO₂ to HfO₂, which should shift nothing, yet its vacuum step lies 0.26 ± 0.05 V from that of the stack with no layer, for an unknown cause. So the zero of these shifts is unsure by about that much, and those from the blank were mostly more negative than the measured ones.", "threshold_shift_of_all_cells_V": {"mean": -0.573, "standard_error": 0.06, "cells": 127, "mean_from_the_stack_with_no_layer": -0.309}, "r2SCAN": {"vacuum_step_hafnia_less_silica_eV": -1.155, "slab_gap_eV": 4.227, "highest_filled_state_shares": {"O": 0.95, "Si": 0.03, "Hf": 0.01, "La": 0.02}, "lowest_empty_state_shares": {"O": 0.4, "Si": 0.0, "Hf": 0.59, "La": 0.02}, "threshold_shift_V": -0.769, "largest_force_left_eV_per_angstrom": 0.111, "dopants": {"La": {"effective_coordination_number": 5.52, "oxygen_bond_angstrom": 2.429, "share_of_its_oxygens_on_Si": 0.41, "share_of_its_oxygens_on_Hf": 0.71}}, "Si_O_Si_bridges": 41, "oxygens_on_one_Si": 14, "O_O_bonds": 0}, "structure_from_the_learned_potentials": {"cell_angstrom": [10.5, 10.5, 30.0], "elements": "O O O O O Si O Si O O O O Si O Si O Si O Si O O O O Si O Si Si Si O Si O O O Si O Si Si O Si Si O O Si O O Si O Si O O O O O O O Si Si O O O O Si O O O O O O Si O O Si O O O O Hf O Hf Hf Hf Hf O O O O O O O Hf O O O O O O Hf O Hf Hf O O O O O O Hf O O O O Hf O Hf O O O Hf O Hf O O O O Hf O O O O O Hf Hf Hf O O Hf Hf O O Hf O Hf Hf Hf O O La La La O O O O O O La O La O La O O La La", "tags": "11101000101010011001111111101001000111111101001000110011101000000100001011211122222121222121112122121111212211212121222222112212221211111211211211111111111111111111", "positions_angstrom": [[1.435, 4.9, 11.374], [3.017, 7.892, 10.228], [5.653, 7.38, 11.397], [7.817, 4.798, 8.203], [9.213, 6.271, 15.162], [1.522, 1.25, 6.453], [5.402, 3.393, 7.946], [4.64, 0.647, 6.584], [2.379, 0.801, 12.395], [2.52, 8.545, 5.633], [3.875, 4.616, 10.003], [1.077, 5.396, 6.933], [4.322, 0.373, 9.596], [9.558, 6.74, 8.164], [8.636, 4.002, 7.047], [9.479, 1.261, 9.795], [3.209, 7.017, 13.422], [3.071, 0.876, 6.339], [10.462, 2.067, 8.806], [4.239, 6.778, 14.635], [3.72, 8.309, 18.089], [7.685, 6.717, 10.063], [4.278, 1.667, 10.53], [7.841, 6.742, 14.433], [9.872, 3.08, 11.866], [3.966, 9.725, 17.299], [3.663, 1.717, 12.046], [1.106, 8.886, 6.35], [7.275, 8.11, 15.137], [4.436, 5.568, 5.951], [0.708, 10.421, 5.89], [0.84, 3.03, 9.78], [4.964, 9.688, 5.95], [10.241, 6.297, 6.745], [1.336, 2.779, 5.847], [7.32, 7.514, 11.431], [4.352, 8.284, 11.164], [7.625, 1.715, 11.709], [3.047, 4.655, 11.418], [9.175, 1.617, 11.389], [3.631, 8.459, 12.638], [9.616, 5.04, 10.145], [2.011, 4.146, 6.479], [9.876, 0.555, 12.391], [1.316, 8.785, 7.977], [4.153, 4.334, 8.431], [3.573, 5.89, 12.3], [5.995, 3.208, 6.422], [0.04, 7.7, 5.967], [4.352, 5.691, 7.572], [7.97, 6.854, 12.781], [5.293, 9.731, 16.394], [7.597, 3.036, 6.316], [9.241, 5.176, 6.078], [2.817, 10.31, 9.37], [0.177, 4.055, 10.827], [5.192, 5.564, 15.157], [9.753, 3.099, 7.788], [4.968, 9.698, 10.571], [5.626, 4.54, 5.557], [3.855, 8.33, 7.871], [4.02, 8.399, 6.242], [4.667, 7.1, 5.506], [5.421, 1.825, 5.818], [1.115, 1.322, 7.998], [4.73, 1.359, 13.209], [2.792, 3.655, 7.833], [5.012, 0.698, 8.168], [2.661, 8.774, 8.894], [3.067, 4.83, 5.437], [1.688, 7.168, 13.846], [8.626, 5.834, 9.133], [7.89, 0.346, 14.727], [2.69, 10.38, 16.527], [2.227, 1.976, 24.561], [7.544, 2.56, 19.427], [0.577, 9.6, 16.708], [1.131, 7.634, 17.124], [7.476, 8.373, 24.134], [2.225, 5.787, 23.039], [0.476, 8.374, 24.137], [0.476, 3.123, 24.136], [7.476, 6.9, 22.746], [9.233, 10.336, 20.795], [0.475, 9.625, 22.552], [5.723, 5.359, 20.845], [0.477, 1.652, 22.747], [5.727, 7.228, 24.56], [0.477, 4.375, 22.554], [4.313, 4.009, 17.343], [9.224, 9.667, 24.508], [3.659, 5.565, 18.79], [2.474, 3.438, 17.04], [7.472, 5.264, 18.621], [9.225, 1.976, 24.56], [2.258, 3.18, 20.42], [3.977, 8.373, 24.138], [7.475, 1.651, 22.746], [7.382, 9.827, 16.338], [5.725, 5.787, 23.038], [0.602, 10.22, 14.755], [0.194, 7.644, 19.712], [7.531, 1.375, 17.118], [6.812, 10.016, 18.535], [2.226, 7.227, 24.563], [2.49, 8.313, 20.43], [5.725, 0.538, 23.036], [9.226, 7.226, 24.562], [2.223, 0.326, 20.91], [10.423, 1.185, 16.941], [3.974, 4.373, 22.555], [2.041, 7.032, 18.904], [7.475, 9.624, 22.551], [0.571, 4.402, 20.346], [3.974, 9.623, 22.553], [9.494, 3.705, 16.416], [2.223, 9.668, 24.511], [2.225, 0.538, 23.037], [0.476, 6.901, 22.747], [9.226, 0.538, 23.035], [5.726, 1.977, 24.561], [5.725, 4.419, 24.513], [4.137, 0.242, 18.658], [5.515, 8.362, 20.568], [7.476, 3.123, 24.137], [3.976, 1.651, 22.748], [7.892, 7.8, 19.543], [3.976, 6.9, 22.75], [7.474, 4.374, 22.553], [2.223, 4.418, 24.514], [6.009, 1.434, 18.551], [9.226, 5.788, 23.038], [4.003, 9.639, 20.464], [9.156, 9.05, 16.988], [4.356, 4.161, 15.151], [9.103, 2.425, 17.813], [3.814, 4.423, 20.488], [9.225, 4.416, 24.51], [1.208, 3.138, 14.569], [7.363, 9.478, 20.401], [5.726, 9.669, 24.51], [0.588, 9.418, 20.472], [7.452, 4.348, 20.327], [3.976, 3.123, 24.138], [3.301, 3.293, 12.242], [4.968, 2.162, 16.933], [1.948, 1.68, 18.692], [1.046, 9.473, 12.751], [5.785, 6.983, 18.746], [7.748, 9.039, 11.441], [10.36, 2.795, 19.364], [9.216, 5.188, 20.843], [2.177, 5.692, 20.899], [5.341, 5.728, 16.769], [0.764, 5.37, 18.575], [9.277, 6.788, 18.033], [4.835, 3.176, 19.248], [0.733, 5.097, 15.619], [6.656, 5.588, 14.518], [3.182, 2.004, 15.01], [0.974, 10.079, 18.65], [5.748, 0.468, 20.824], [9.826, 1.799, 14.576], [6.696, 0.02, 12.808]]}, "structure_after_r2SCAN": {"cell_angstrom": [10.5, 10.5, 30.0], "elements": "O O O O O Si O Si O O O O Si O Si O Si O Si O O O O Si O Si Si Si O Si O O O Si O Si Si O Si Si O O Si O O Si O Si O O O O O O O Si Si O O O O Si O O O O O O Si O O Si O O O O Hf O Hf Hf Hf Hf O O O O O O O Hf O O O O O O Hf O Hf Hf O O O O O O Hf O O O O Hf O Hf O O O Hf O Hf O O O O Hf O O O O O Hf Hf Hf O O Hf Hf O O Hf O Hf Hf Hf O O La La La O O O O O O La O La O La O O La La", "tags": "11101000101010011001111111101001000111111101001000110011101000000100001011211122222121222121112122121111212211212121222222112212221211111211211211111111111111111111", "positions_angstrom": [[1.436, 4.928, 11.354], [3.032, 7.878, 10.199], [5.647, 7.439, 11.39], [7.817, 4.798, 8.203], [9.251, 6.833, 15.172], [1.522, 1.25, 6.453], [5.402, 3.393, 7.946], [4.64, 0.647, 6.584], [2.263, 0.887, 12.182], [2.52, 8.545, 5.633], [3.87, 4.651, 10.003], [1.077, 5.396, 6.933], [4.296, 0.412, 9.584], [9.558, 6.74, 8.164], [8.636, 4.002, 7.047], [9.463, 1.273, 9.775], [3.21, 7.149, 13.378], [3.071, 0.876, 6.339], [10.462, 2.067, 8.806], [4.309, 7.124, 14.55], [3.696, 8.76, 18.071], [7.704, 6.761, 10.046], [4.236, 1.732, 10.48], [7.898, 7.212, 14.372], [9.871, 3.082, 11.844], [3.953, 10.174, 17.283], [3.597, 1.753, 11.988], [1.106, 8.886, 6.35], [7.282, 8.649, 14.886], [4.436, 5.568, 5.951], [0.708, 10.421, 5.89], [0.846, 3.038, 9.765], [4.964, 9.688, 5.95], [10.241, 6.297, 6.745], [1.336, 2.779, 5.847], [7.312, 7.665, 11.341], [4.347, 8.338, 11.124], [7.551, 1.809, 11.606], [3.052, 4.711, 11.427], [9.101, 1.644, 11.344], [3.566, 8.561, 12.552], [9.614, 5.043, 10.142], [2.011, 4.146, 6.479], [9.736, 0.571, 12.374], [1.316, 8.785, 7.977], [4.153, 4.334, 8.431], [3.554, 5.949, 12.328], [5.995, 3.208, 6.422], [0.04, 7.7, 5.967], [4.352, 5.691, 7.572], [8.05, 7.154, 12.718], [5.287, 10.149, 16.382], [7.597, 3.036, 6.316], [9.241, 5.176, 6.078], [2.808, 10.317, 9.336], [0.188, 4.063, 10.81], [5.287, 5.977, 15.146], [9.753, 3.099, 7.788], [4.942, 9.753, 10.553], [5.626, 4.54, 5.557], [3.855, 8.33, 7.871], [4.02, 8.399, 6.242], [4.667, 7.1, 5.506], [5.421, 1.825, 5.818], [1.115, 1.322, 7.998], [4.625, 1.345, 13.167], [2.792, 3.655, 7.833], [5.012, 0.698, 8.168], [2.661, 8.774, 8.894], [3.067, 4.83, 5.437], [1.698, 7.262, 13.855], [8.626, 5.834, 9.133], [7.862, 0.84, 14.704], [2.677, 10.85, 16.524], [2.196, 2.407, 24.539], [7.534, 3.015, 19.384], [0.534, 10.044, 16.692], [1.115, 8.109, 17.116], [7.446, 8.805, 24.112], [2.194, 6.219, 23.017], [0.446, 8.806, 24.115], [0.446, 3.555, 24.114], [7.446, 7.332, 22.724], [9.208, 10.789, 20.795], [0.445, 10.057, 22.53], [5.701, 5.803, 20.82], [0.446, 2.084, 22.725], [5.697, 7.66, 24.538], [0.446, 4.806, 22.532], [4.311, 4.482, 17.324], [9.194, 10.099, 24.486], [3.638, 6.018, 18.761], [2.477, 3.966, 16.974], [7.465, 5.706, 18.604], [9.195, 2.407, 24.538], [2.235, 3.634, 20.355], [3.946, 8.805, 24.116], [7.445, 2.082, 22.724], [7.368, 10.317, 16.301], [5.695, 6.218, 23.016], [0.615, 10.533, 14.73], [0.176, 8.112, 19.687], [7.473, 1.844, 17.069], [6.816, 10.507, 18.517], [2.195, 7.658, 24.541], [2.468, 8.77, 20.407], [5.694, 0.969, 23.014], [9.195, 7.658, 24.54], [2.202, 0.781, 20.884], [10.367, 1.608, 16.863], [3.943, 4.805, 22.533], [2.018, 7.497, 18.881], [7.445, 10.056, 22.529], [0.544, 4.842, 20.3], [3.944, 10.055, 22.531], [9.472, 4.122, 16.293], [2.193, 10.1, 24.489], [2.195, 0.97, 23.015], [0.446, 7.333, 22.726], [9.196, 0.97, 23.013], [5.695, 2.409, 24.539], [5.695, 4.85, 24.491], [4.127, 0.687, 18.636], [5.501, 8.842, 20.57], [7.445, 3.554, 24.115], [3.946, 2.083, 22.726], [7.86, 8.281, 19.482], [3.945, 7.331, 22.728], [7.443, 4.806, 22.532], [2.192, 4.85, 24.492], [5.988, 1.903, 18.53], [9.196, 6.219, 23.016], [3.97, 10.106, 20.451], [9.105, 9.489, 16.934], [4.484, 4.56, 15.122], [9.073, 2.878, 17.712], [3.784, 4.877, 20.463], [9.195, 4.848, 24.488], [1.268, 3.488, 14.524], [7.34, 9.941, 20.373], [5.696, 10.1, 24.488], [0.566, 9.883, 20.449], [7.436, 4.788, 20.3], [3.946, 3.554, 24.116], [3.321, 3.35, 12.261], [4.906, 2.602, 16.916], [1.944, 2.136, 18.618], [0.996, 9.593, 12.781], [5.757, 7.427, 18.784], [7.626, 9.207, 11.238], [10.343, 3.278, 19.249], [9.196, 5.62, 20.816], [2.147, 6.135, 20.872], [5.358, 6.193, 16.752], [0.743, 5.834, 18.545], [9.273, 7.242, 18.0], [4.822, 3.647, 19.215], [0.76, 5.466, 15.586], [6.762, 6.02, 14.548], [3.311, 2.443, 14.962], [0.918, 10.564, 18.633], [5.717, 0.93, 20.808], [9.881, 2.14, 14.44], [6.724, 0.109, 12.823]]}, "run_times": ["melt and quench of 2 cells with the learned potential PET-MAD, 64 runs (164 atoms): 2,375 to 5,383 s each on 4 vCPUs (AMD EPYC, Intel Xeon).", "r²SCAN relaxation, 128 runs (164 atoms): 133 to 978 s each on 16 vCPUs (AMD EPYC, Intel Xeon).", "HSE06 single point, 4 runs (164 atoms): 462 to 799 s each on 16 vCPUs (AMD EPYC, Intel Xeon)."]}